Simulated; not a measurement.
{"material": "A free film of polar orthorhombic (Pca2₁) ZrO2 with (111) faces, 2 layers of cations thick, with its lattice free, bare", "series": ["A free film of polar orthorhombic (Pca2₁) ZrO2 with (111) faces, 2 layers of cations thick, bare. What changes is the strain.", "A free film of polar orthorhombic (Pca2₁) ZrO2 with (111) faces, with its lattice free, bare. What changes is the thickness.", "A free film of a compound in the phase polar orthorhombic (Pca2₁) with (111) faces, 2 layers of cations thick, with its lattice free, bare. What changes is the compound.", "A free film of ZrO2 with faces that come from the fluorite cube's {111}, 2 layers of cations thick, with its lattice free, bare. What changes is the phase and its face."], "method": "Plane-wave PAW DFT in VASP 6.6.1, with static nuclei and a 600 eV cutoff, on a neutral periodic film of Zr8O16 with 14 Å of vacuum and a dipole correction. It was cut from the crystal's r²SCAN+rVV10 structure (indexed on a cell of 5.273, 5.062 and 5.085 Å at 90.0°, 90.0° and 90.0°), with a face of 7.175 × 7.310 Å at 60.8°. Energies are on a 1×2 k-mesh that is shifted off Γ. Levels are on a 2×2 one with Γ, which can miss a band's edge, and so are HSE06's energies, as differences from r²SCAN+rVV10's. One-shot HSE06 is HSE06's energy and levels on r²SCAN+rVV10's orbitals, without self-consistency. There is no vibrational energy, substrate or electrode. It began as the film that was found at that lattice with the help of the learned potential PET-MAD, whose search is in its own record, and r²SCAN+rVV10 then relaxed its atoms and its face's cell, with steps from PET-MAD. Areas are those before that, and its bonds are compared with the crystal's with that strain undone. Every atom was free, with no symmetry. The other functionals' values are single points on that structure and on its crystal's. By our own marks, a film keeps its phase if at most a twentieth of its middle layers' bonds break, as few are new, and as vectors they lie within 0.35 Å of the crystal's on average. A bond that moves by over 1.2 Å counts as broken.", "known_errors": ["r²SCAN+rVV10's bare surface energies, as means over Wulff shapes, against 17 measured on oxides, nearly all by calorimetry on powders: 28% off on average (our mark is 25%), and 7 are too large in size; the changes between them are 79% off (mark 50%), and 37 of 49 go the right way. This missed our marks. The measurements disagree too: monoclinic ZrO2 has 3.45 J/m² by its heat of solution (Radha et al., 2009), and 1.93 by that of adsorbing water (Drazin and Castro, 2015).", "r²SCAN+rVV10's shifts of the outer atoms, against 18 from diffraction on TiO2, Al2O3, MgO and ZnO: 64% off on average (our mark is 40%), and 12 are too large in size; 16 of 18 have the right sign. This missed our marks.", "The crystals' ionisation energies in HSE06, one-shot or self-consistent, against 9 from photoemission on oxides and GaN: 7% off on average (our mark is 10%), and 3 are too large in size; the changes between them are 71% off (mark 50%), and 24 of 27 go the right way. This missed our marks.", "A search with twice the effort, from another seed, found a lower form, by over 0.02 J/m², in 0 of 40 bare films that keep their phase. The largest gain was 0.00 J/m², or 0% of their mean surface energy.", "The records give the forms so found, but a film with no such start may have missed as much.", "In PBEsol, Quantum ESPRESSO's energies for each area differ from VASP's by 1.1% on average, in 82 of our bare films.", "On average over the 319 of our bare ZrO2 films that had both, one-shot HSE06 differs from self-consistent HSE06 by 0.2% in the energy for each area, +0.05 eV (+0.6%) in the ionisation energy and +0.12 eV (+2.4%) in the gap."], "doubts": ["Some of these results are doubtful; see the notes after them."], "thickness_at_the_crystal's_density_nm": 0.59, "r²SCAN+rVV10_phase": "Of the 31 bonds that its middle has as cut, it has broken 0, and it has made 3 new. As vectors they lie 0.55 Å from the crystal's. The coordination there is 6.6. So it has left its phase, as it was cut.", "energies": {"about": "The film's energy over that of its crystal, for the area of its two faces, so it's their mean.", "excess_energy_J_per_m2": {"r²SCAN+rVV10": 1.084, "r²SCAN": 0.908, "PBEsol": 0.82, "LDA": 0.953, "one-shot HSE06": 0.795, "HSE06": 0.792, "spread_as_percent_of_the_main_value": 27}, "the_compound's_usual_phase": "monoclinic (P2₁/c)", "the_film's_energy_over_that_phase's_crystal_meV_per_cation": {"r²SCAN+rVV10": 808.8, "r²SCAN": 698.0, "PBEsol": 638.0, "LDA": 720.7, "one-shot HSE06": 630.0, "HSE06": 628.2}, "its_own_crystal's_part_of_that_meV_per_cation": {"r²SCAN+rVV10": 34.8, "r²SCAN": 50.0, "PBEsol": 52.3, "LDA": 40.1, "one-shot HSE06": 62.4, "HSE06": 62.7}}, "r²SCAN+rVV10_stress": {"principal_strains_percent": [-5.66, -8.07], "energy_gained_by_freeing_the_lattice_meV_per_cation": 263.0}, "r²SCAN+rVV10_polarisation": {"the_crystal's_bound_charge_by_formal_charges": "0.91 e on each face of the cell (32 μC/cm²), positive on the bottom"}, "levels_eV": {"the_top's_vacuum_over_the_bottom's": {"r²SCAN+rVV10": 0.35, "r²SCAN": 0.35, "PBEsol": 0.34, "LDA": 0.34, "HSE06": 0.37}, "about_the_edges": "Against the vacuum beside each face. The film's own edges are its last filled and first empty levels, wherever in the film they lie.", "the_film's_own_edges": {"r²SCAN+rVV10": {"top": {"ionisation_energy": 7.81, "electron_affinity": 3.19}, "bottom": {"ionisation_energy": 7.46, "electron_affinity": 2.84}, "gap": 4.62}, "one-shot HSE06": {"top": {"ionisation_energy": 8.56, "electron_affinity": 2.72}, "bottom": {"ionisation_energy": 8.21, "electron_affinity": 2.37}, "gap": 5.84}, "HSE06": {"top": {"ionisation_energy": 8.54, "electron_affinity": 2.79}, "bottom": {"ionisation_energy": 8.17, "electron_affinity": 2.42}, "gap": 5.75}}}, "r²SCAN+rVV10_structure": {"about": "Coordinations are Hoppe's effective ones, with their weighted bond lengths. An anion's charge is Bader's, with its hydrogens'. A face's anions are those down to 1.2 Å under its outer layer of cations.", "space_group_within_0.05_A": "P3m1", "its_cut_leaves_two_like_faces": false, "the_crystal": {"coordination": 6.8, "bond_A": 2.148, "bader_charge_e": 2.68, "anions": ["4 O on 3 cations at 2.12 Å, -1.33 e", "4 O on 4 cations at 2.19 Å, -1.35 e"]}, "layers_of_cations_from_the_top": {"coordination": [6.6, 6.7], "bond_A": [2.14, 2.153], "bader_charge_e": [2.67, 2.67]}, "spacings_between_them_A": [3.192], "their_changes_from_the_crystal's_percent": [7.6], "each_face's_anions_and_any_foreign_ones_inside": {"top": ["5 O on 3 cations at 2.13 Å, -1.32 e", "3 O on 4 cations at 2.16 Å, -1.35 e"], "bottom": ["4 O on 3 cations at 2.15 Å, -1.34 e", "4 O on 4 cations at 2.20 Å, -1.34 e"]}, "cell_A": [[6.768, 0.01, 0.0], [3.379, 5.868, 0.0], [0.0, 0.0, 19.1]], "fractional_positions": {"O": "0.7728 0.4024 0.6332; 0.2800 0.9127 0.6294; 0.2800 0.3849 0.6293; 0.7545 0.9115 0.6283; 0.1072 0.7353 0.5534; 0.6122 0.2472 0.5360; 0.6122 0.7182 0.5360; 0.0879 0.2448 0.5355; 0.4395 0.0691 0.4660; 0.9519 0.5855 0.4597; 0.9518 0.0402 0.4596; 0.4095 0.5840 0.4582; 0.7729 0.4024 0.3776; 0.2772 0.9117 0.3671; 0.2771 0.3887 0.3671; 0.7574 0.9100 0.3668", "Zr": "0.4390 0.5693 0.5850; 0.9388 0.0689 0.5826; 0.9388 0.5700 0.5825; 0.4381 0.0697 0.5820; 0.6047 0.2371 0.4219; 0.6046 0.7359 0.4219; 0.1048 0.2364 0.4216; 0.1042 0.7366 0.3981"}}, "notes_on_the_results": {"doubts": ["This film has left the phase that it was cut from, so its values are those of what it became, and its energy for each area isn't that phase's surface energy. "]}, "run_times": ["a crystal's r²SCAN+rVV10 relaxation in VASP, with steps from PET-MAD, 10 runs (12 to 24 atoms): 274 to 1,537 s each on 16 vCPUs (AMD EPYC, Intel Xeon).", "a search of the faces with the learned potential PET-MAD, 2 runs (24 atoms): 145 to 217 s each on 16 vCPUs (Intel Xeon).", "a film's r²SCAN+rVV10 relaxation in VASP, with steps from PET-MAD, 4 runs (24 atoms): 394 to 2,186 s each on 8 vCPUs (AMD EPYC).", "relaxations with the learned potential PET-MAD (24 atoms): 39 s on 8 vCPUs (AMD EPYC).", "a film's single points in VASP, in r²SCAN+rVV10, r²SCAN, PBEsol and the LDA, with Bader's charges by critic2 (24 atoms): 495 s on 8 vCPUs (AMD EPYC).", "a film's one-shot HSE06 single point in VASP, after one in r²SCAN+rVV10 (24 atoms): 243 s on 16 vCPUs (AMD EPYC).", "a film's HSE06 single point in VASP, after one in r²SCAN+rVV10 (24 atoms): 1,259 s on 16 vCPUs (AMD EPYC).", "a crystal's single points in VASP, in r²SCAN+rVV10, r²SCAN, PBEsol and the LDA, with Bader's charges by critic2 (12 atoms): 209 s on 8 vCPUs (Intel Xeon).", "a crystal's one-shot HSE06 single point in VASP, after one in r²SCAN+rVV10, 3 runs (12 atoms): 171 to 297 s each on 8 vCPUs (AMD EPYC).", "a crystal's HSE06 single point in VASP, after one in r²SCAN+rVV10, 3 runs (12 atoms): 880 to 1,197 s each on 32 vCPUs (AMD EPYC, Intel Xeon).", "a crystal's single points in VASP, in r²SCAN+rVV10, r²SCAN, PBEsol and the LDA, with Bader's charges by critic2, 2 runs (12 atoms): 179 to 240 s each on 16 vCPUs (AMD EPYC).", "a crystal's r²SCAN+rVV10 relaxation in VASP, with steps from PET-MAD, 2 runs (12 atoms): 330 to 446 s each on 8 vCPUs (Intel Xeon)."]}